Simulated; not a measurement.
{"formula": "Na3Gd(BO3)2", "space_group": "P2_1/c", "property": "lattice thermal conductivity", "of": {"temperature_K": 600}, "method": {"name": "the phonons' Boltzmann equation with three-phonon, four-phonon and isotope scattering but none by spins, and wave-like tunnelling between branches, on forces from r²SCAN", "program": "The DFT code, phono3py 4.13 and FourPhonon 1.3, with our own scripts for the force constants", "known_error": "In our tests near 300 K, some in PBEsol, crystals that were too anharmonic for this method or had imaginary modes came out at 0.3 to 4 times the measured value."}, "notes": ["The forces are those of the ferromagnetic state that was calculated, at 0 K. Heat that the spins carry is left out, and so is their scattering of phonons. That scattering would lower the lattice's part, above all where the spins are disordered. In our test at 300 K, MnF₂, MnO and MnTe, and NiO and Fe₂O₃ with a U, came out at 0.7 to 1.4 times their measured conductivities, but Cr₂O₃ at 3.4 times.", "An element's sites are numbered in the order in which the structure lists them.", "Wavevectors q are in the reciprocal axes of the conventional cell.", "The remaining notes are on the crystal's structure and ground state.", "The gap in r²SCAN is typically 20 to 30% too narrow, by our tests.", "r²SCAN can choose the wrong magnetic order, or give one to a crystal that really has none."], "caution": "Some of these results are doubtful; see the notes after them.", "structure": {"cell": {"a": 6.509, "b": 8.681, "c": 11.936, "beta": 122.56}, "sites": [["Na", "4e", 0.0779, 0.1846, 0.1034], ["Na", "4e", 0.0845, 0.0575, 0.3903], ["Na", "4e", 0.3284, 0.7332, 0.8453], ["Gd", "4e", 0.489, 0.6153, 0.6454], ["B", "4e", 0.0825, 0.1017, 0.8631], ["B", "4e", 0.3698, 0.5696, 0.1276], ["O", "4e", 0.1184, 0.6044, 0.629], ["O", "4e", 0.1247, 0.2165, 0.7978], ["O", "4e", 0.2511, 0.5187, 0.4157], ["O", "4e", 0.2881, 0.0788, 0.6184], ["O", "4e", 0.3213, 0.655, 0.0193], ["O", "4e", 0.4976, 0.6367, 0.2527]], "relaxed_in": "r²SCAN", "starting_structure": "a measured one from the Crystallography Open Database"}, "values": {"conductivity_W_per_m_K": null}, "ground_state": {"method": "r²SCAN", "program": "dft", "energy_above_hull_meV_per_atom": 0, "magnetic_order": "ferromagnetic", "kind_of_order_is_decided_in_this_method": false}, "notes_on_the_results": {"notes": ["The conductivity isn't settled, since at 600 K the calculated widths of its phonons are on average 19.7% of their frequencies, counting none as over 100%, and we trust this perturbation theory only up to 8%. Without four-phonon scattering, whose calculated rates are unsure once they are so high, the mean width would be 8.2%. The fitted force constants give no imaginary phonon.", "The solution itself came to 0.87 W/(m K), as a mean over directions. That and the figures below may be far off, and count as no values. In our tests, crystals that were too anharmonic mostly came out at 0.4 to 0.9 times their measured conductivities, but CuI at 4 times. The force constants were fitted to the forces in 70 randomly displaced supercells, with Born charges found by perturbation theory with PBEsol, on the crystal as relaxed in that.", "By direction, the solution came to 0.85 W/(m K) along a, 0.90 along b and 0.94 along c, and its principal values are 0.77, 0.90 and 0.94. The lowest lies 10° from the normal to b and c.", "The heat capacity is 3.07 MJ/(m³ K). In displacements as large as classical thermal motion's, the cubic forces are 22% of the harmonic ones. The strongest bonds set that figure, which says little of a loosely held atom. Over all the modes, most of which carry little heat, the phonons' widths are on average 19.7% of their frequencies, and would be 8.2% without four-phonon scattering. Four-phonon collisions make 37% of the scattering of those that carry the heat.", "Half of the heat is carried by phonons below 46 cm⁻¹, and nine tenths below 354, in a spectrum that reaches 1393 and whose widest gap runs from 940 to 1189. Half is carried by free paths of over 2.2 nm, in modes that hold 0.38% of the heat capacity. Half is carried by phonons that are faster than 2.6 km/s, and half by those that live longer than 0.78 ps. These medians follow whichever modes still carry the heat, so more scattering can raise them.", "By frequency, in steps of 100 cm⁻¹ from zero, the shares of the heat are 73, 6, 7, 5, 0, 1 and 5%, with 3% above 700. By branch, counted from the lowest at each wavevector, the first 6 carry 21, 34, 10, 3, 2 and 1%, and the other 138 together 29%.", "These are the 8 modes with the largest shares of the heat on this mesh of 105 wavevectors, each with its number of equivalent wavevectors, its frequency, speed and lifetime, and their joint share: branch 2 at q = (0, 1/5, 0), ×2, 25 cm⁻¹, 3.2 km/s, 7.4 ps, 8.6%; branch 2 at q = (1/7, 0, 0), ×2, 27 cm⁻¹, 3.0 km/s, 3.6 ps, 4.2%; branch 2 at q = (1/7, 0, −1/3), ×2, 29 cm⁻¹, 3.0 km/s, 2.9 ps, 3.9%; branch 2 at q = (1/7, 1/5, 0), ×4, 40 cm⁻¹, 3.1 km/s, 1.8 ps, 3.6%; branch 1 at q = (1/7, 1/5, 0), ×4, 31 cm⁻¹, 2.7 km/s, 2.2 ps, 3.5%; branch 3 at q = (1/7, 0, −1/3), ×2, 58 cm⁻¹, 5.3 km/s, 0.69 ps, 2.9%; branch 2 at q = (0, 1/5, 1/3), ×4, 36 cm⁻¹, 2.7 km/s, 1.6 ps, 2.8%; branch 3 at q = (0, 1/5, 0), ×2, 39 cm⁻¹, 4.8 km/s, 1.0 ps, 2.7%. The modes nearest Γ also stand for the longer waves that the mesh misses, so their shares, and those of the lowest frequencies, depend on the mesh. The four-phonon rates are sampled at random, so the lifetime and share of a mode that is scattered mostly that way can be far off.", "It would be 18% higher without four-phonon scattering, the same with one isotope of each element, and the same by relaxation times. Tunnelling between modes gives 78% of it, or 0.68 W/(m K), which is left out of the shares of the heat above. Our own correction for the longest sound waves, which phono3py's mesh samples poorly, gives 4% of the conductivity. In grains of 100 nm, whose walls scatter every phonon, it is 0.86 W/(m K), or 99% as much. That includes 0.68 W/(m K) of tunnelling, which was calculated again with the walls' scattering added to the modes' widths. Of the heat in those grains, tunnelling aside, half is carried below 48 cm⁻¹ and nine tenths below 366, and the lowest three branches carry 63%. With tunnelling, the conductivity within such a grain is 0.84 W/(m K) along a, 0.88 along b and 0.93 along c. Tunnelling isn't calculated again for the mean values without four-phonon scattering and with one isotope of each element, but is held at 0.68 W/(m K).", "By the fitted force constants, the lowest optical mode at Γ is 74 cm⁻¹, with 61% of its kinetic energy on O (39% on O4 and 12% on O5) and 27% on Na (17% on Na2); and the lowest mode of the waves that double the cell, at q = (0, 0, 1/2), is 43 cm⁻¹, with 47% of its kinetic energy on Gd, 26% on O and 21% on Na. A mode can be low because its atoms are heavy, so these shares needn't show which atom is held most loosely.", "At 600 K its phonons are strongly damped. Heat then also shifts their frequencies, which is left out, and can change the value by a third or more. The widths and the four-phonon share may be too high, and the conductivity too low, since the crystal has stiff bonds, with phonons up to 1393 cm⁻¹, and where such bonds swing, as in a molecular ion, this method can overstate four-phonon scattering.", "A separate calculation of its harmonic spectrum, by frozen waves, found no imaginary mode at its own wavevectors.", "The remaining notes are on the crystal's structure and ground state.", "The magnetic order is undecided, since the lowest states are too close to rank with confidence."]}, "run_times": {"this_property": ["Drawing of randomly displaced supercells: 8 s on 4 vCPUs (Intel Xeon).", "r²SCAN single point, 74 runs (spin-polarised): from 21 s (144 atoms, 2 k-points) to 3.2 min (240 atoms, 4 k-points) on 16 vCPUs, summing to 91 min.", "PBEsol single point, 2 runs (48 atoms, spin-polarised): 27 s (24 k-points) and 30 s (72 k-points) on 16 vCPUs (Intel Xeon).", "PBEsol relaxation (48 atoms, 24 k-points, spin-polarised, 5 steps): 24 s on 16 vCPUs (Intel Xeon).", "PBEsol single point with band energies, 2 runs (48 atoms, 72 k-points, spin-polarised): 59 s (bands at 22 k-points) and 73 s (bands at 55 k-points) on 16 vCPUs (Intel Xeon).", "PBEsol DFPT permittivity and Born charges with their ground state (48 atoms, 24 k-points, further k-points of its own for the field's response, spin-polarised): 1.9 min on 16 vCPUs (Intel Xeon).", "phono3py and FourPhonon, phonon Boltzmann transport with three-phonon scattering and randomly sampled four-phonon processes, after a fit of force constants to given forces (48 atoms, 105 three-phonon q-points): 23 min on 16 vCPUs (AMD EPYC).", "Together these used 32 vCPU-hours."]}}